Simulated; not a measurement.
{"formula": "C2H3O3PPb", "space_group": "R-3", "property": "orbital make-up of the electronic states", "method": {"name": "r²SCAN+rVV10, with Löwdin's projections of the states", "program": "our DFT code", "known_error": "In our tests on 61 crystals, our DFT code and VASP agreed within 0.05 eV on a centre and 1 point on a share nine times in ten, but another choice of orbitals often changes a share by 10 to 60% of itself, and typically moves a centre by 0.1 eV, or by 0.3 for an early metal's d and 0.7 for a metal's p."}, "notes": ["Our DFT code projects the states on free atoms' orbitals, made orthogonal by Löwdin's method, and our own script averages over energy, so counts and shares are approximate.", "A shell's centre is the mean energy of the middle 80% of its filled states, over all its element's atoms, and its marks are the means around their 10% and 90% points. Its count includes its share of the bonds, so a formally empty shell has one too.", "What a shell has below the lowest energy that is counted, as in the 2s bands of N, O and F, is left out, so its count can be short.", "Energies are from the valence-band top, and states are counted down to −12 eV, or −17 for Pb 6s. A shell may have gaps between its marks, so its centre is a mean and needn't be a level. Weight in a distant band can pull a mark far out, and the centre too.", "The shares of the highest filled and the lowest empty state are means over any states that are degenerate with them. Those within 0.3 eV can differ, since a flatter band nearby can outweigh that state.", "The rest of the states lies in shells that aren't named, such as most elements' outer s, or in no orbital, as between the atoms.", "These states are calculated without spin–orbit coupling, which would split Pb 6p.", "The remaining notes are on the crystal's structure and ground state.", "The gap in r²SCAN+rVV10 is typically 20 to 30% too narrow, by our tests."], "structure": {"cell": {"a": 19.703, "c": 6.841}, "sites": [["Pb", "18f", 0.0487, 0.4464, 0.3603], ["H", "18f", 0.0267, 0.0761, 0.3141], ["H", "18f", 0.0359, 0.8973, 0.8329], ["H", "18f", 0.0901, 0.8755, 0.3521], ["C", "18f", 0.0174, 0.1212, 0.2505], ["C", "18f", 0.0705, 0.1968, 0.2708], ["P", "18f", 0.0578, 0.4516, 0.8382], ["O", "18f", 0.009, 0.4045, 0.0137], ["O", "18f", 0.0159, 0.761, 0.9468], ["O", "18f", 0.0117, 0.474, 0.6973]], "relaxed_in": "r²SCAN+rVV10", "starting_structure": "a measured one from the Crystallography Open Database"}, "values": {"filled_shells": {"Pb 6s": {"electrons_per_atom": 1.9, "centre_eV": -4.64, "lower_mark_eV": -7.9, "upper_mark_eV": -0.3}, "Pb 6p": {"electrons_per_atom": 0.9, "centre_eV": -3.11, "lower_mark_eV": -6.3, "upper_mark_eV": -0.6}, "H 1s": {"electrons_per_atom": 0.7, "centre_eV": -5.57, "lower_mark_eV": -9.6, "upper_mark_eV": -2.6}, "C 2p": {"electrons_per_atom": 3.2, "centre_eV": -3.87, "lower_mark_eV": -7.9, "upper_mark_eV": -0.9}, "P 3p": {"electrons_per_atom": 1.3, "centre_eV": -5.05, "lower_mark_eV": -8.7, "upper_mark_eV": -2.8}, "O 2p": {"electrons_per_atom": 5.0, "centre_eV": -2.58, "lower_mark_eV": -6.2, "upper_mark_eV": -0.6}}, "shares_within_0.3_eV_of_the_valence_band_top_percent": {"O 2p": 65, "Pb 6s": 19, "C 2p": 6, "Pb 6p": 6, "P 3p": 1, "H 1s": 1, "the rest": 3}, "shares_within_0.3_eV_of_the_conduction_band_bottom_percent": {"C 2p": 72, "Pb 6p": 9, "O 2p": 5, "P 3p": 3, "H 1s": 1, "Pb 6s": 1, "the rest": 10}, "shares_of_the_highest_filled_state_percent": {"O 2p": 63, "Pb 6s": 21, "Pb 6p": 7, "C 2p": 5, "H 1s": 1, "P 3p": 1, "the rest": 3}, "shares_of_the_lowest_empty_state_percent": {"C 2p": 73, "Pb 6p": 7, "O 2p": 5, "P 3p": 3, "H 1s": 1, "the rest": 12}}, "ground_state": {"method": "r²SCAN+rVV10", "program": "our DFT code", "energy_above_hull_meV_per_atom": 142, "magnetic_order": "none"}, "run_times": {"this_property": ["Our DFT code, r²SCAN+rVV10 single point with density of states (60 atoms, 4×4×4 k-mesh, 9×9×9 k-mesh for the density of states): 3.1 min on 16 vCPUs (AMD EPYC)."]}}